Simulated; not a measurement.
{"material": "amorphous Ga₀.₉Ba₀.₁O₁.₄₅ on 4H-SiC", "family": "amorphous insulators on GaN and silicon carbide", "design": {"channel": "4H-SiC", "host": "Ga", "guest": "Ba", "share": 0.1, "nitrogen": 0}, "what": "one periodic stack of amorphous Ga₀.₉Ba₀.₁O₁.₄₅ and 4H-SiC(0001), with two interfaces", "formula": "Ba5Ga42C120H24O80Si120", "method": "Quenched from the melt with the learned potential PET-MAD, and partly relaxed in r²SCAN with the channel's inner planes held. The barriers use this stack's line-up, HSE06 edges for the channel, and dielectric-dependent PBE0 edges for the vibrating glass. The channel is two mirrored halves, whose backs are capped with hydrogen and face each other across a gap.", "check_against_measurements": {"summary": "Barriers for holes were compared with 18 photoemission values from three groups, mostly of simple oxides on GaN. A change of insulator within one group's values was 0.63 eV off, against 1.03 eV for predicting no change, but among the metal oxides alone it was hardly better than predicting no change. Barriers for electrons failed the same check (1.6 eV off, no better than no change), and oxynitrides, the interface's own dipole and the other properties are unchecked.", "properties": {"barrier for holes": {"bar": "missed, with an error in a change of 0.63 eV, where 0.5 was allowed and predicting no change gives 1.03", "least_change_taken_as_resolved": "0.65 eV"}}, "failed": {"barrier for electrons": "an error in a change of 1.63 eV, against a bar of 0.50 and 1.60 for predicting no change"}}, "known_limit": "Against 12 measured cases on GaN and SiC, ten of this method's conduction edges were within about 0.8 eV, as often high as low. MgO's was about 3 eV too low, and that of an oxide of Al and Ti 1.5 eV too high. So a change in the barrier for electrons between insulators was no better than predicting none.", "caveats": ["By our own rule, a cell is partly crystallised if its cations' strongest Bragg peak is over half a perfect crystal's. Glassy ones have 0.15 to 0.4 of it, and some lie between.", "The hybrid's gaps of these glasses can miss those of real films by about 2 eV either way. Silica's is 9.9 eV against a measured 8.9 (Afanas'ev and Stesmans, 2000), and MgO's barriers on GaN are 2.3 eV for holes and 0.1 for electrons, against a measured 1.2 and 2.8 (Supardan and colleagues, 2019)."], "quench_ps": 13.8, "partly_crystallised": false, "strongest_bragg_peak_of_the_cations": 0.211, "barriers_ev": {"electrons": -0.363, "holes": 2.322}, "r2scan_gap_at_one_k_point_ev": 2.251, "largest_force_left_ev_angstrom": 0.087, "structure_from_learned_potential": {"lattice_angstrom": [[9.228, 5.328, 0.0], [-9.228, 5.328, 0.0], [0.0, 0.0, 47.019]], "sites_fractional": [["Si", 0.0039, 0.5021, 0.5829], ["Si", 0.1693, 0.8368, 0.5813], ["Si", 0.0035, 0.0037, 0.5834], ["Si", 0.1673, 0.3355, 0.5825], ["Si", 0.3347, 0.6684, 0.582], ["Si", 0.3338, 0.1681, 0.584], ["Si", 0.5005, 0.5031, 0.5838], ["Si", 0.6653, 0.8339, 0.5837], ["Si", 0.5026, 0.004, 0.5826], ["Si", 0.6689, 0.3338, 0.585], ["Si", 0.8346, 0.6731, 0.5832], ["Si", 0.8349, 0.1715, 0.5832], ["C", 0.1682, 0.6689, 0.569], ["C", 0.3361, 0.0039, 0.5693], ["C", 0.1687, 0.1697, 0.5697], ["C", 0.334, 0.5011, 0.5694], ["C", 0.5009, 0.8361, 0.5695], ["C", 0.5017, 0.3354, 0.5711], ["C", 0.6666, 0.6683, 0.5696], ["C", 0.8344, 0.0021, 0.5708], ["C", 0.6683, 0.169, 0.5694], ["C", 0.8352, 0.5034, 0.5711], ["C", 0.0019, 0.8369, 0.5692], ["C", 0.0015, 0.3353, 0.5691], ["Si", 0.1667, 0.6668, 0.5291], ["Si", 0.3341, 0.0011, 0.5293], ["Si", 0.1671, 0.1672, 0.5295], ["Si", 0.3335, 0.4999, 0.5293], ["Si", 0.5003, 0.834, 0.5294], ["Si", 0.5004, 0.3336, 0.5302], ["Si", 0.6665, 0.6667, 0.5296], ["Si", 0.8334, 0.0002, 0.53], ["Si", 0.6669, 0.1671, 0.5295], ["Si", 0.8333, 0.5004, 0.5301], ["Si", 1.0, 0.8339, 0.5293], ["Si", 0.0001, 0.3335, 0.5292], ["C", 0.1667, 0.5, 0.516], ["C", 0.3333, 0.8333, 0.516], ["C", 0.1667, 1.0, 0.516], ["C", 0.3333, 0.3333, 0.516], ["C", 0.5, 0.6667, 0.516], ["C", 0.5, 0.1667, 0.516], ["C", 0.6667, 0.5, 0.516], ["C", 0.8333, 0.8333, 0.516], ["C", 0.6667, 1.0, 0.516], ["C", 0.8333, 0.3333, 0.516], ["C", 0.0, 0.6667, 0.516], ["C", 0.0, 0.1667, 0.516], ["Si", 0.1667, 0.5, 0.4757], ["Si", 0.3333, 0.8333, 0.4757], ["Si", 0.1667, 1.0, 0.4757], ["Si", 0.3333, 0.3333, 0.4757], ["Si", 0.5, 0.6667, 0.4757], ["Si", 0.5, 0.1667, 0.4757], ["Si", 0.6667, 0.5, 0.4757], ["Si", 0.8333, 0.8333, 0.4757], ["Si", 0.6667, 1.0, 0.4757], ["Si", 0.8333, 0.3333, 0.4757], ["Si", 0.0, 0.6667, 0.4757], ["Si", 0.0, 0.1667, 0.4757], ["C", 0.1667, 0.6667, 0.4623], ["C", 0.3333, 0.0, 0.4623], ["C", 0.1667, 0.1667, 0.4623], ["C", 0.3333, 0.5, 0.4623], ["C", 0.5, 0.8333, 0.4623], ["C", 0.5, 0.3333, 0.4623], ["C", 0.6667, 0.6667, 0.4623], ["C", 0.8333, 0.0, 0.4623], ["C", 0.6667, 0.1667, 0.4623], ["C", 0.8333, 0.5, 0.4623], ["C", 0.0, 0.8333, 0.4623], ["C", 0.0, 0.3333, 0.4623], ["Si", 0.1667, 0.6667, 0.4222], ["Si", 0.3333, 0.0, 0.4222], ["Si", 0.1667, 0.1667, 0.4222], ["Si", 0.3333, 0.5, 0.4222], ["Si", 0.5, 0.8333, 0.4222], ["Si", 0.5, 0.3333, 0.4222], ["Si", 0.6667, 0.6667, 0.4222], ["Si", 0.8333, 0.0, 0.4222], ["Si", 0.6667, 0.1667, 0.4222], ["Si", 0.8333, 0.5, 0.4222], ["Si", 0.0, 0.8333, 0.4222], ["Si", 0.0, 0.3333, 0.4222], ["C", 1.0, 0.5, 0.4089], ["C", 0.1667, 0.8333, 0.4089], ["C", 0.0, 0.0, 0.4089], ["C", 0.1667, 0.3333, 0.4089], ["C", 0.3333, 0.6667, 0.4089], ["C", 0.3333, 0.1667, 0.4089], ["C", 0.5, 0.5, 0.4089], ["C", 0.6667, 0.8333, 0.4089], ["C", 0.5, 1.0, 0.4089], ["C", 0.6667, 0.3333, 0.4089], ["C", 0.8333, 0.6667, 0.4089], ["C", 0.8333, 0.1667, 0.4089], ["Si", 1.0, 0.5, 0.3686], ["Si", 0.1667, 0.8333, 0.3686], ["Si", 0.0, 0.0, 0.3686], ["Si", 0.1667, 0.3333, 0.3686], ["Si", 0.3333, 0.6667, 0.3686], ["Si", 0.3333, 0.1667, 0.3686], ["Si", 0.5, 0.5, 0.3686], ["Si", 0.6667, 0.8333, 0.3686], ["Si", 0.5, 1.0, 0.3686], ["Si", 0.6667, 0.3333, 0.3686], ["Si", 0.8333, 0.6667, 0.3686], ["Si", 0.8333, 0.1667, 0.3686], ["C", 0.1667, 0.6667, 0.3552], ["C", 0.3333, 0.0, 0.3552], ["C", 0.1667, 0.1667, 0.3552], ["C", 0.3333, 0.5, 0.3552], ["C", 0.5, 0.8333, 0.3552], ["C", 0.5, 0.3333, 0.3552], ["C", 0.6667, 0.6667, 0.3552], ["C", 0.8333, 0.0, 0.3552], ["C", 0.6667, 0.1667, 0.3552], ["C", 0.8333, 0.5, 0.3552], ["C", 0.0, 0.8333, 0.3552], ["C", 0.0, 0.3333, 0.3552], ["H", 0.1667, 0.6667, 0.3325], ["H", 0.3333, 0.0, 0.3325], ["H", 0.1667, 0.1667, 0.3325], ["H", 0.3333, 0.5, 0.3325], ["H", 0.5, 0.8333, 0.3325], ["H", 0.5, 0.3333, 0.3325], ["H", 0.6667, 0.6667, 0.3325], ["H", 0.8333, 0.0, 0.3325], ["H", 0.6667, 0.1667, 0.3325], ["H", 0.8333, 0.5, 0.3325], ["H", 0.0, 0.8333, 0.3325], ["H", 0.0, 0.3333, 0.3325], ["Si", 0.9978, 0.4991, 0.9988], ["Si", 0.1671, 0.8322, 0.9999], ["Si", 0.0036, 0.0106, 0.0016], ["Si", 0.1683, 0.341, 0.001], ["Si", 0.3369, 0.6703, 0.9999], ["Si", 0.3316, 0.1679, 0.0018], ["Si", 0.5002, 0.5043, 0.9999], ["Si", 0.6724, 0.8369, 0.0015], ["Si", 0.4988, 0.0046, 0.9996], ["Si", 0.6629, 0.3339, 0.9987], ["Si", 0.8294, 0.6623, 0.0004], ["Si", 0.8284, 0.1649, 0.9984], ["C", 0.1671, 0.6657, 0.013], ["C", 0.3325, 0.0011, 0.0137], ["C", 0.1698, 0.1734, 0.0148], ["C", 0.3362, 0.5055, 0.0136], ["C", 0.503, 0.8388, 0.0128], ["C", 0.4991, 0.3365, 0.013], ["C", 0.666, 0.6677, 0.014], ["C", 0.8343, 0.0038, 0.014], ["C", 0.6646, 0.1692, 0.0125], ["C", 0.831, 0.4976, 0.0132], ["C", 0.999, 0.8354, 0.012], ["C", 0.9964, 0.332, 0.0126], ["Si", 0.1666, 0.666, 0.0532], ["Si", 0.3334, 0.0, 0.0538], ["Si", 0.1673, 0.1679, 0.0543], ["Si", 0.334, 0.5012, 0.0537], ["Si", 0.5004, 0.8346, 0.0534], ["Si", 0.5002, 0.3343, 0.0535], ["Si", 0.6664, 0.6666, 0.0539], ["Si", 0.8334, 0.0009, 0.0539], ["Si", 0.6665, 0.1674, 0.0531], ["Si", 0.8328, 0.499, 0.0533], ["Si", 0.9997, 0.8334, 0.0531], ["Si", 0.9988, 0.3329, 0.053], ["C", 0.1667, 0.5, 0.0668], ["C", 0.3333, 0.8333, 0.0668], ["C", 0.1667, 1.0, 0.0668], ["C", 0.3333, 0.3333, 0.0668], ["C", 0.5, 0.6667, 0.0668], ["C", 0.5, 0.1667, 0.0668], ["C", 0.6667, 0.5, 0.0668], ["C", 0.8333, 0.8333, 0.0668], ["C", 0.6667, 1.0, 0.0668], ["C", 0.8333, 0.3333, 0.0668], ["C", 0.0, 0.6667, 0.0668], ["C", 0.0, 0.1667, 0.0668], ["Si", 0.1667, 0.5, 0.1071], ["Si", 0.3333, 0.8333, 0.1071], ["Si", 0.1667, 1.0, 0.1071], ["Si", 0.3333, 0.3333, 0.1071], ["Si", 0.5, 0.6667, 0.1071], ["Si", 0.5, 0.1667, 0.1071], ["Si", 0.6667, 0.5, 0.1071], ["Si", 0.8333, 0.8333, 0.1071], ["Si", 0.6667, 1.0, 0.1071], ["Si", 0.8333, 0.3333, 0.1071], ["Si", 0.0, 0.6667, 0.1071], ["Si", 0.0, 0.1667, 0.1071], ["C", 0.1667, 0.6667, 0.1205], ["C", 0.3333, 0.0, 0.1205], ["C", 0.1667, 0.1667, 0.1205], ["C", 0.3333, 0.5, 0.1205], ["C", 0.5, 0.8333, 0.1205], ["C", 0.5, 0.3333, 0.1205], ["C", 0.6667, 0.6667, 0.1205], ["C", 0.8333, 0.0, 0.1205], ["C", 0.6667, 0.1667, 0.1205], ["C", 0.8333, 0.5, 0.1205], ["C", 0.0, 0.8333, 0.1205], ["C", 0.0, 0.3333, 0.1205], ["Si", 0.1667, 0.6667, 0.1607], ["Si", 0.3333, 0.0, 0.1607], ["Si", 0.1667, 0.1667, 0.1607], ["Si", 0.3333, 0.5, 0.1607], ["Si", 0.5, 0.8333, 0.1607], ["Si", 0.5, 0.3333, 0.1607], ["Si", 0.6667, 0.6667, 0.1607], ["Si", 0.8333, 0.0, 0.1607], ["Si", 0.6667, 0.1667, 0.1607], ["Si", 0.8333, 0.5, 0.1607], ["Si", 0.0, 0.8333, 0.1607], ["Si", 0.0, 0.3333, 0.1607], ["C", 1.0, 0.5, 0.1739], ["C", 0.1667, 0.8333, 0.1739], ["C", 0.0, 0.0, 0.1739], ["C", 0.1667, 0.3333, 0.1739], ["C", 0.3333, 0.6667, 0.1739], ["C", 0.3333, 0.1667, 0.1739], ["C", 0.5, 0.5, 0.1739], ["C", 0.6667, 0.8333, 0.1739], ["C", 0.5, 1.0, 0.1739], ["C", 0.6667, 0.3333, 0.1739], ["C", 0.8333, 0.6667, 0.1739], ["C", 0.8333, 0.1667, 0.1739], ["Si", 1.0, 0.5, 0.2142], ["Si", 0.1667, 0.8333, 0.2142], ["Si", 0.0, 0.0, 0.2142], ["Si", 0.1667, 0.3333, 0.2142], ["Si", 0.3333, 0.6667, 0.2142], ["Si", 0.3333, 0.1667, 0.2142], ["Si", 0.5, 0.5, 0.2142], ["Si", 0.6667, 0.8333, 0.2142], ["Si", 0.5, 1.0, 0.2142], ["Si", 0.6667, 0.3333, 0.2142], ["Si", 0.8333, 0.6667, 0.2142], ["Si", 0.8333, 0.1667, 0.2142], ["C", 0.1667, 0.6667, 0.2276], ["C", 0.3333, 0.0, 0.2276], ["C", 0.1667, 0.1667, 0.2276], ["C", 0.3333, 0.5, 0.2276], ["C", 0.5, 0.8333, 0.2276], ["C", 0.5, 0.3333, 0.2276], ["C", 0.6667, 0.6667, 0.2276], ["C", 0.8333, 0.0, 0.2276], ["C", 0.6667, 0.1667, 0.2276], ["C", 0.8333, 0.5, 0.2276], ["C", 0.0, 0.8333, 0.2276], ["C", 0.0, 0.3333, 0.2276], ["H", 0.1667, 0.6667, 0.2504], ["H", 0.3333, 0.0, 0.2504], ["H", 0.1667, 0.1667, 0.2504], ["H", 0.3333, 0.5, 0.2504], ["H", 0.5, 0.8333, 0.2504], ["H", 0.5, 0.3333, 0.2504], ["H", 0.6667, 0.6667, 0.2504], ["H", 0.8333, 0.0, 0.2504], ["H", 0.6667, 0.1667, 0.2504], ["H", 0.8333, 0.5, 0.2504], ["H", 0.0, 0.8333, 0.2504], ["H", 0.0, 0.3333, 0.2504], ["O", 0.8389, 0.0264, 0.9099], ["Ga", 0.5451, 0.6836, 0.9429], ["Ga", 0.8896, 0.3485, 0.7072], ["Ga", 0.0099, 0.066, 0.747], ["Ba", 0.1318, 0.4988, 0.8501], ["O", 0.2704, 0.1675, 0.7076], ["O", 0.8578, 0.5013, 0.7069], ["O", 0.2457, 0.7171, 0.7261], ["O", 0.5685, 0.8543, 0.7254], ["O", 0.0264, 0.503, 0.6177], ["O", 0.9411, 0.9829, 0.8304], ["O", 0.5447, 0.4367, 0.8094], ["O", 0.0868, 0.4141, 0.712], ["Ga", 0.671, 0.1807, 0.643], ["Ga", 0.5165, 0.8475, 0.6454], ["O", 0.1678, 0.5141, 0.7822], ["Ga", 0.2399, 0.3248, 0.7045], ["O", 0.8274, 0.5129, 0.9153], ["Ga", 0.1965, 0.8172, 0.892], ["Ga", 0.7602, 0.1367, 0.7502], ["O", 0.3901, 0.6005, 0.8255], ["Ga", 0.6737, 0.4905, 0.9417], ["O", 0.505, 0.6791, 0.662], ["O", 0.3593, 0.682, 0.9648], ["O", 0.3401, 0.8393, 0.6586], ["O", 0.7815, 0.1517, 0.7109], ["O", 0.5361, 0.8337, 0.923], ["Ga", 0.4443, 0.1331, 0.9403], ["O", 0.864, 0.0597, 0.7704], ["O", 0.5491, 0.3272, 0.7259], ["Ba", 0.0448, 0.6944, 0.7645], ["Ba", 0.9729, 0.853, 0.9344], ["Ga", 0.238, 0.5962, 0.6992], ["O", 0.5114, 0.5167, 0.9641], ["O", 0.6501, 0.8233, 0.6183], ["Ga", 0.9981, 0.5027, 0.9269], ["O", 0.5052, 0.0097, 0.618], ["O", 0.5047, 0.6128, 0.7669], ["O", 0.3605, 0.5251, 0.713], ["Ga", 0.321, 0.8115, 0.9435], ["Ga", 0.3504, 0.5119, 0.644], ["O", 0.0058, 0.3752, 0.9032], ["Ga", 0.3369, 0.0083, 0.6438], ["O", 0.8131, 0.6424, 0.9662], ["O", 0.3711, 0.0113, 0.7232], ["O", 0.6369, 0.3252, 0.9634], ["Ga", 0.1804, 0.2029, 0.9501], ["Ga", 0.2538, 0.9392, 0.8374], ["Ba", 0.3898, 0.2121, 0.7729], ["O", 0.1661, 0.9978, 0.6615], ["O", 0.2934, 0.3404, 0.6656], ["O", 0.2943, 0.8206, 0.8604], ["O", 0.1829, 0.3537, 0.9666], ["Ga", 0.179, 0.9702, 0.7178], ["O", 0.235, 0.2709, 0.8136], ["O", 0.487, 0.0068, 0.9637], ["O", 0.1727, 0.8378, 0.6164], ["Ga", 0.5328, 0.6712, 0.7277], ["Ga", 0.863, 0.8045, 0.7013], ["O", 0.0771, 0.8017, 0.8214], ["O", 0.0199, 0.7962, 0.7128], ["Ga", 0.9088, 0.7916, 0.8318], ["O", 0.8349, 0.6983, 0.6177], ["O", 0.5003, 0.1516, 0.6653], ["O", 0.3783, 0.4084, 0.869], ["O", 0.7568, 0.6768, 0.856], ["Ga", 0.3324, 0.2417, 0.8879], ["O", 0.1507, 0.2621, 0.7439], ["Ga", 0.0866, 0.389, 0.7532], ["Ga", 0.5137, 0.9761, 0.7982], ["Ga", 0.7108, 0.4999, 0.7273], ["Ga", 0.1747, 0.6809, 0.6399], ["O", 0.674, 0.3245, 0.6192], ["O", 0.6644, 0.6336, 0.9172], ["O", 0.7837, 0.767, 0.8], ["O", 0.0075, 0.1893, 0.6645], ["O", 0.3314, 0.6654, 0.617], ["O", 0.2326, 0.0827, 0.8605], ["Ga", 0.8335, 0.0519, 0.6821], ["Ga", 0.6485, 0.5874, 0.7857], ["O", 0.6715, 0.0177, 0.6613], ["Ga", 0.8098, 0.6308, 0.8886], ["O", 0.3208, 0.163, 0.966], ["O", 0.3265, 0.9584, 0.9185], ["O", 0.9085, 0.9911, 0.7131], ["O", 0.4751, 0.2731, 0.9143], ["Ga", 0.7987, 0.9488, 0.8029], ["O", 0.0184, 0.0075, 0.6183], ["O", 0.6426, 0.9467, 0.8191], ["O", 0.8931, 0.3348, 0.7529], ["O", 0.12, 0.9867, 0.7563], ["O", 0.6889, 0.8378, 0.966], ["O", 0.0192, 0.046, 0.9674], ["O", 0.7619, 0.5409, 0.7648], ["O", 0.0405, 0.2338, 0.8609], ["Ga", 0.6684, 0.673, 0.6439], ["O", 0.4046, 0.0448, 0.814], ["O", 0.0145, 0.6833, 0.6576], ["O", 0.32, 0.1537, 0.6189], ["O", 0.1754, 0.6723, 0.9172], ["O", 0.6992, 0.6668, 0.7199], ["O", 0.382, 0.8099, 0.7781], ["O", 0.8405, 0.1928, 0.6178], ["Ga", 0.4215, 0.8789, 0.7375], ["O", 0.8522, 0.3438, 0.6644], ["Ga", 0.0013, 0.335, 0.6408], ["Ga", 0.7144, 0.9916, 0.9395], ["Ga", 0.9929, 0.2003, 0.8983], ["Ga", 0.8414, 0.5196, 0.6654], ["O", 0.8392, 0.8438, 0.6642], ["Ga", 0.1646, 0.1652, 0.6447], ["Ga", 0.3644, 0.6321, 0.7874], ["O", 0.1763, 0.8286, 0.9657], ["O", 0.0089, 0.7761, 0.8847], ["Ga", 0.998, 0.843, 0.6421], ["O", 0.1653, 0.3347, 0.6182], ["O", 0.8054, 0.1455, 0.964], ["O", 0.5834, 0.0775, 0.7646], ["Ba", 0.5732, 0.788, 0.8665], ["Ga", 0.1158, 0.1442, 0.84], ["O", 0.687, 0.5413, 0.6667], ["Ga", 0.4554, 0.1865, 0.7002], ["Ga", 0.3977, 0.426, 0.8301], ["O", 0.9904, 0.4927, 0.9648], ["O", 0.1876, 0.5327, 0.6618], ["O", 0.1608, 0.1848, 0.9119], ["O", 0.4972, 0.5161, 0.6186]]}, "structure_after_r2scan": {"lattice_angstrom": [[9.228, 5.328, 0.0], [-9.228, 5.328, 0.0], [0.0, 0.0, 47.019]], "sites_fractional": [["Si", 0.0028, 0.4982, 0.5827], ["Si", 0.1673, 0.8329, 0.5811], ["Si", 0.0022, 1.0, 0.583], ["Si", 0.1667, 0.3326, 0.5823], ["Si", 0.3338, 0.6657, 0.5819], ["Si", 0.3319, 0.1642, 0.5839], ["Si", 0.5, 0.4994, 0.5835], ["Si", 0.6635, 0.8304, 0.5829], ["Si", 0.5005, 0.0008, 0.5819], ["Si", 0.6678, 0.3305, 0.5851], ["Si", 0.8331, 0.6692, 0.5825], ["Si", 0.834, 0.1682, 0.5827], ["C", 0.1671, 0.6659, 0.569], ["C", 0.3339, 0.0005, 0.5692], ["C", 0.1675, 0.1669, 0.5697], ["C", 0.3337, 0.4987, 0.5695], ["C", 0.4995, 0.8335, 0.5692], ["C", 0.5005, 0.332, 0.5712], ["C", 0.6654, 0.665, 0.5693], ["C", 0.8333, 0.999, 0.5707], ["C", 0.6673, 0.1663, 0.5693], ["C", 0.8342, 0.5001, 0.5711], ["C", 0.0006, 0.8336, 0.569], ["C", 0.0009, 0.3322, 0.569], ["Si", 0.1666, 0.6663, 0.529], ["Si", 0.3336, 0.0005, 0.5292], ["Si", 0.1669, 0.1668, 0.5295], ["Si", 0.3334, 0.4995, 0.5293], ["Si", 0.4999, 0.8335, 0.5292], ["Si", 0.5002, 0.333, 0.5302], ["Si", 0.6662, 0.666, 0.5294], ["Si", 0.8332, 0.9997, 0.5298], ["Si", 0.6667, 0.1667, 0.5294], ["Si", 0.8332, 0.4997, 0.5301], ["Si", 0.9998, 0.8333, 0.5291], ["Si", 0.0001, 0.333, 0.5291], ["C", 0.1667, 0.5, 0.516], ["C", 0.3333, 0.8333, 0.516], ["C", 0.1667, 1.0, 0.516], ["C", 0.3333, 0.3333, 0.516], ["C", 0.5, 0.6667, 0.516], ["C", 0.5, 0.1667, 0.516], ["C", 0.6667, 0.5, 0.516], ["C", 0.8333, 0.8333, 0.516], ["C", 0.6667, 1.0, 0.516], ["C", 0.8333, 0.3333, 0.516], ["C", 0.0, 0.6667, 0.516], ["C", 0.0, 0.1667, 0.516], ["Si", 0.1667, 0.5, 0.4757], ["Si", 0.3333, 0.8333, 0.4757], ["Si", 0.1667, 1.0, 0.4757], ["Si", 0.3333, 0.3333, 0.4757], ["Si", 0.5, 0.6667, 0.4757], ["Si", 0.5, 0.1667, 0.4757], ["Si", 0.6667, 0.5, 0.4757], ["Si", 0.8333, 0.8333, 0.4757], ["Si", 0.6667, 1.0, 0.4757], ["Si", 0.8333, 0.3333, 0.4757], ["Si", 0.0, 0.6667, 0.4757], ["Si", 0.0, 0.1667, 0.4757], ["C", 0.1667, 0.6667, 0.4623], ["C", 0.3333, 0.0, 0.4623], ["C", 0.1667, 0.1667, 0.4623], ["C", 0.3333, 0.5, 0.4623], ["C", 0.5, 0.8333, 0.4623], ["C", 0.5, 0.3333, 0.4623], ["C", 0.6667, 0.6667, 0.4623], ["C", 0.8333, 0.0, 0.4623], ["C", 0.6667, 0.1667, 0.4623], ["C", 0.8333, 0.5, 0.4623], ["C", 0.0, 0.8333, 0.4623], ["C", 0.0, 0.3333, 0.4623], ["Si", 0.1667, 0.6667, 0.4222], ["Si", 0.3333, 0.0, 0.4222], ["Si", 0.1667, 0.1667, 0.4222], ["Si", 0.3333, 0.5, 0.4222], ["Si", 0.5, 0.8333, 0.4222], ["Si", 0.5, 0.3333, 0.4222], ["Si", 0.6667, 0.6667, 0.4222], ["Si", 0.8333, 0.0, 0.4222], ["Si", 0.6667, 0.1667, 0.4222], ["Si", 0.8333, 0.5, 0.4222], ["Si", 0.0, 0.8333, 0.4222], ["Si", 0.0, 0.3333, 0.4222], ["C", 1.0, 0.5, 0.4089], ["C", 0.1667, 0.8333, 0.4089], ["C", 0.0, 0.0, 0.4089], ["C", 0.1667, 0.3333, 0.4089], ["C", 0.3333, 0.6667, 0.4089], ["C", 0.3333, 0.1667, 0.4089], ["C", 0.5, 0.5, 0.4089], ["C", 0.6667, 0.8333, 0.4089], ["C", 0.5, 1.0, 0.4089], ["C", 0.6667, 0.3333, 0.4089], ["C", 0.8333, 0.6667, 0.4089], ["C", 0.8333, 0.1667, 0.4089], ["Si", 1.0, 0.5, 0.3686], ["Si", 0.1667, 0.8333, 0.3686], ["Si", 0.0, 0.0, 0.3686], ["Si", 0.1667, 0.3333, 0.3686], ["Si", 0.3333, 0.6667, 0.3686], ["Si", 0.3333, 0.1667, 0.3686], ["Si", 0.5, 0.5, 0.3686], ["Si", 0.6667, 0.8333, 0.3686], ["Si", 0.5, 1.0, 0.3686], ["Si", 0.6667, 0.3333, 0.3686], ["Si", 0.8333, 0.6667, 0.3686], ["Si", 0.8333, 0.1667, 0.3686], ["C", 0.1667, 0.6667, 0.3552], ["C", 0.3333, 0.0, 0.3552], ["C", 0.1667, 0.1667, 0.3552], ["C", 0.3333, 0.5, 0.3552], ["C", 0.5, 0.8333, 0.3552], ["C", 0.5, 0.3333, 0.3552], ["C", 0.6667, 0.6667, 0.3552], ["C", 0.8333, 0.0, 0.3552], ["C", 0.6667, 0.1667, 0.3552], ["C", 0.8333, 0.5, 0.3552], ["C", 0.0, 0.8333, 0.3552], ["C", 0.0, 0.3333, 0.3552], ["H", 0.1667, 0.6667, 0.3325], ["H", 0.3333, 0.0, 0.3325], ["H", 0.1667, 0.1667, 0.3325], ["H", 0.3333, 0.5, 0.3325], ["H", 0.5, 0.8333, 0.3325], ["H", 0.5, 0.3333, 0.3325], ["H", 0.6667, 0.6667, 0.3325], ["H", 0.8333, 0.0, 0.3325], ["H", 0.6667, 0.1667, 0.3325], ["H", 0.8333, 0.5, 0.3325], ["H", 0.0, 0.8333, 0.3325], ["H", 0.0, 0.3333, 0.3325], ["Si", 0.9965, 0.4961, 0.9989], ["Si", 0.1644, 0.8297, 0.0001], ["Si", 0.0023, 0.0067, 0.0015], ["Si", 0.1671, 0.3378, 0.0005], ["Si", 0.3355, 0.6674, 0.0001], ["Si", 0.3314, 0.1653, 0.0013], ["Si", 0.4996, 0.5015, 0.0001], ["Si", 0.6709, 0.8339, 0.0015], ["Si", 0.4976, 0.0018, 0.9991], ["Si", 0.663, 0.3324, 0.999], ["Si", 0.831, 0.6628, 0.0007], ["Si", 0.8267, 0.1617, 0.998], ["C", 0.1659, 0.6637, 0.0129], ["C", 0.3316, 0.9987, 0.0133], ["C", 0.169, 0.1709, 0.0143], ["C", 0.3347, 0.5025, 0.0134], ["C", 0.5021, 0.8364, 0.0126], ["C", 0.498, 0.3338, 0.013], ["C", 0.6657, 0.6656, 0.014], ["C", 0.8333, 0.0013, 0.0138], ["C", 0.6638, 0.1667, 0.0123], ["C", 0.8313, 0.497, 0.0133], ["C", 0.9987, 0.8341, 0.0126], ["C", 0.9957, 0.3295, 0.0123], ["Si", 0.1664, 0.6656, 0.0532], ["Si", 0.3333, 0.9997, 0.0536], ["Si", 0.1673, 0.1677, 0.054], ["Si", 0.3337, 0.5005, 0.0536], ["Si", 0.5004, 0.8344, 0.0533], ["Si", 0.4997, 0.3337, 0.0535], ["Si", 0.6663, 0.6662, 0.0539], ["Si", 0.8333, 0.0006, 0.0537], ["Si", 0.6663, 0.1668, 0.053], ["Si", 0.8328, 0.4988, 0.0533], ["Si", 0.9996, 0.8332, 0.0533], ["Si", 0.9985, 0.3321, 0.0529], ["C", 0.1667, 0.5, 0.0668], ["C", 0.3333, 0.8333, 0.0668], ["C", 0.1667, 1.0, 0.0668], ["C", 0.3333, 0.3333, 0.0668], ["C", 0.5, 0.6667, 0.0668], ["C", 0.5, 0.1667, 0.0668], ["C", 0.6667, 0.5, 0.0668], ["C", 0.8333, 0.8333, 0.0668], ["C", 0.6667, 1.0, 0.0668], ["C", 0.8333, 0.3333, 0.0668], ["C", 0.0, 0.6667, 0.0668], ["C", 0.0, 0.1667, 0.0668], ["Si", 0.1667, 0.5, 0.1071], ["Si", 0.3333, 0.8333, 0.1071], ["Si", 0.1667, 1.0, 0.1071], ["Si", 0.3333, 0.3333, 0.1071], ["Si", 0.5, 0.6667, 0.1071], ["Si", 0.5, 0.1667, 0.1071], ["Si", 0.6667, 0.5, 0.1071], ["Si", 0.8333, 0.8333, 0.1071], ["Si", 0.6667, 1.0, 0.1071], ["Si", 0.8333, 0.3333, 0.1071], ["Si", 0.0, 0.6667, 0.1071], ["Si", 0.0, 0.1667, 0.1071], ["C", 0.1667, 0.6667, 0.1205], ["C", 0.3333, 0.0, 0.1205], ["C", 0.1667, 0.1667, 0.1205], ["C", 0.3333, 0.5, 0.1205], ["C", 0.5, 0.8333, 0.1205], ["C", 0.5, 0.3333, 0.1205], ["C", 0.6667, 0.6667, 0.1205], ["C", 0.8333, 0.0, 0.1205], ["C", 0.6667, 0.1667, 0.1205], ["C", 0.8333, 0.5, 0.1205], ["C", 0.0, 0.8333, 0.1205], ["C", 0.0, 0.3333, 0.1205], ["Si", 0.1667, 0.6667, 0.1607], ["Si", 0.3333, 0.0, 0.1607], ["Si", 0.1667, 0.1667, 0.1607], ["Si", 0.3333, 0.5, 0.1607], ["Si", 0.5, 0.8333, 0.1607], ["Si", 0.5, 0.3333, 0.1607], ["Si", 0.6667, 0.6667, 0.1607], ["Si", 0.8333, 0.0, 0.1607], ["Si", 0.6667, 0.1667, 0.1607], ["Si", 0.8333, 0.5, 0.1607], ["Si", 0.0, 0.8333, 0.1607], ["Si", 0.0, 0.3333, 0.1607], ["C", 1.0, 0.5, 0.1739], ["C", 0.1667, 0.8333, 0.1739], ["C", 0.0, 0.0, 0.1739], ["C", 0.1667, 0.3333, 0.1739], ["C", 0.3333, 0.6667, 0.1739], ["C", 0.3333, 0.1667, 0.1739], ["C", 0.5, 0.5, 0.1739], ["C", 0.6667, 0.8333, 0.1739], ["C", 0.5, 1.0, 0.1739], ["C", 0.6667, 0.3333, 0.1739], ["C", 0.8333, 0.6667, 0.1739], ["C", 0.8333, 0.1667, 0.1739], ["Si", 1.0, 0.5, 0.2142], ["Si", 0.1667, 0.8333, 0.2142], ["Si", 0.0, 0.0, 0.2142], ["Si", 0.1667, 0.3333, 0.2142], ["Si", 0.3333, 0.6667, 0.2142], ["Si", 0.3333, 0.1667, 0.2142], ["Si", 0.5, 0.5, 0.2142], ["Si", 0.6667, 0.8333, 0.2142], ["Si", 0.5, 1.0, 0.2142], ["Si", 0.6667, 0.3333, 0.2142], ["Si", 0.8333, 0.6667, 0.2142], ["Si", 0.8333, 0.1667, 0.2142], ["C", 0.1667, 0.6667, 0.2276], ["C", 0.3333, 0.0, 0.2276], ["C", 0.1667, 0.1667, 0.2276], ["C", 0.3333, 0.5, 0.2276], ["C", 0.5, 0.8333, 0.2276], ["C", 0.5, 0.3333, 0.2276], ["C", 0.6667, 0.6667, 0.2276], ["C", 0.8333, 0.0, 0.2276], ["C", 0.6667, 0.1667, 0.2276], ["C", 0.8333, 0.5, 0.2276], ["C", 0.0, 0.8333, 0.2276], ["C", 0.0, 0.3333, 0.2276], ["H", 0.1667, 0.6667, 0.2504], ["H", 0.3333, 0.0, 0.2504], ["H", 0.1667, 0.1667, 0.2504], ["H", 0.3333, 0.5, 0.2504], ["H", 0.5, 0.8333, 0.2504], ["H", 0.5, 0.3333, 0.2504], ["H", 0.6667, 0.6667, 0.2504], ["H", 0.8333, 0.0, 0.2504], ["H", 0.6667, 0.1667, 0.2504], ["H", 0.8333, 0.5, 0.2504], ["H", 0.0, 0.8333, 0.2504], ["H", 0.0, 0.3333, 0.2504], ["O", 0.8349, 0.0123, 0.9109], ["Ga", 0.5422, 0.676, 0.9431], ["Ga", 0.8668, 0.311, 0.7073], ["Ga", 0.9869, 0.0224, 0.7445], ["Ba", 0.0986, 0.4644, 0.8465], ["O", 0.2607, 0.1456, 0.7075], ["O", 0.8416, 0.4698, 0.7081], ["O", 0.2304, 0.6911, 0.7255], ["O", 0.5543, 0.8258, 0.727], ["O", 0.0265, 0.4958, 0.6174], ["O", 0.9183, 0.9489, 0.8297], ["O", 0.5187, 0.397, 0.809], ["O", 0.0667, 0.3858, 0.7122], ["Ga", 0.667, 0.1692, 0.642], ["Ga", 0.5074, 0.8336, 0.6445], ["O", 0.1394, 0.4744, 0.781], ["Ga", 0.2244, 0.2974, 0.7041], ["O", 0.8175, 0.492, 0.916], ["Ga", 0.1805, 0.7862, 0.8914], ["Ga", 0.729, 0.0753, 0.7461], ["O", 0.3596, 0.5597, 0.8247], ["Ga", 0.6833, 0.4931, 0.9443], ["O", 0.5009, 0.6666, 0.6616], ["O", 0.3545, 0.6753, 0.9647], ["O", 0.3352, 0.8296, 0.6579], ["O", 0.7644, 0.1135, 0.7077], ["O", 0.5374, 0.8197, 0.9214], ["Ga", 0.4255, 0.1052, 0.9389], ["O", 0.8368, 0.0092, 0.7681], ["O", 0.5384, 0.2952, 0.7266], ["Ba", 0.0313, 0.6727, 0.7624], ["Ba", 0.9645, 0.8531, 0.9313], ["Ga", 0.2197, 0.5647, 0.6999], ["O", 0.5119, 0.5129, 0.9643], ["O", 0.6426, 0.8132, 0.6173], ["Ga", 0.9847, 0.4789, 0.927], ["O", 0.4993, 0.0044, 0.6173], ["O", 0.4812, 0.5743, 0.7673], ["O", 0.3448, 0.4972, 0.7131], ["Ga", 0.2948, 0.7865, 0.9442], ["Ga", 0.3464, 0.4971, 0.6442], ["O", 0.9908, 0.3556, 0.902], ["Ga", 0.335, 0.9987, 0.6426], ["O", 0.8207, 0.6493, 0.9663], ["O", 0.3502, 0.9771, 0.7196], ["O", 0.6419, 0.3271, 0.9641], ["Ga", 0.1771, 0.194, 0.9501], ["Ga", 0.2333, 0.9063, 0.8365], ["Ba", 0.3603, 0.1742, 0.771], ["O", 0.1611, 0.9835, 0.6618], ["O", 0.2898, 0.3252, 0.6656], ["O", 0.2738, 0.7868, 0.8592], ["O", 0.1807, 0.3467, 0.9658], ["Ga", 0.1585, 0.9397, 0.712], ["O", 0.2091, 0.2323, 0.8123], ["O", 0.4829, 0.9988, 0.963], ["O", 0.1682, 0.8313, 0.6163], ["Ga", 0.5168, 0.6411, 0.7288], ["Ga", 0.8306, 0.7569, 0.6972], ["O", 0.0565, 0.7713, 0.8202], ["O", 0.9973, 0.7644, 0.7092], ["Ga", 0.8883, 0.7583, 0.8317], ["O", 0.8315, 0.6922, 0.6172], ["O", 0.4961, 0.142, 0.6646], ["O", 0.3598, 0.3757, 0.868], ["O", 0.7389, 0.6415, 0.856], ["Ga", 0.3156, 0.21, 0.8867], ["O", 0.1235, 0.2222, 0.7425], ["Ga", 0.0545, 0.343, 0.753], ["Ga", 0.4891, 0.9374, 0.797], ["Ga", 0.6967, 0.4694, 0.7294], ["Ga", 0.1724, 0.67, 0.6395], ["O", 0.672, 0.3189, 0.6194], ["O", 0.6635, 0.6215, 0.9174], ["O", 0.7584, 0.7289, 0.8007], ["O", 0.0045, 0.1754, 0.6637], ["O", 0.3311, 0.6617, 0.617], ["O", 0.2111, 0.0491, 0.8597], ["Ga", 0.8286, 0.0209, 0.6782], ["Ga", 0.6267, 0.5496, 0.7863], ["O", 0.6663, 0.0031, 0.6587], ["Ga", 0.7957, 0.6053, 0.8892], ["O", 0.3202, 0.1574, 0.9653], ["O", 0.3079, 0.9294, 0.9177], ["O", 0.8884, 0.952, 0.7109], ["O", 0.4588, 0.2348, 0.9112], ["Ga", 0.7756, 0.9112, 0.8019], ["O", 0.0182, 0.0003, 0.618], ["O", 0.6198, 0.9109, 0.8177], ["O", 0.8597, 0.2783, 0.7515], ["O", 0.1045, 0.9507, 0.7528], ["O", 0.6846, 0.8311, 0.966], ["O", 0.0173, 0.0367, 0.9671], ["O", 0.7473, 0.5072, 0.7666], ["O", 0.0237, 0.2053, 0.8603], ["Ga", 0.6662, 0.6705, 0.6418], ["O", 0.3814, 0.0092, 0.8122], ["O", 0.0117, 0.6708, 0.6566], ["O", 0.3156, 0.1459, 0.6189], ["O", 0.1621, 0.6467, 0.9174], ["O", 0.6834, 0.6364, 0.7226], ["O", 0.3543, 0.7697, 0.778], ["O", 0.8395, 0.1877, 0.6174], ["Ga", 0.404, 0.8524, 0.7371], ["O", 0.8463, 0.33, 0.6643], ["Ga", 0.9993, 0.3258, 0.6407], ["Ga", 0.7072, 0.9813, 0.9397], ["Ga", 0.9849, 0.1838, 0.8982], ["Ga", 0.8448, 0.5089, 0.6674], ["O", 0.8327, 0.8446, 0.6619], ["Ga", 0.1616, 0.1543, 0.6439], ["Ga", 0.3363, 0.5917, 0.7866], ["O", 0.1667, 0.8229, 0.9656], ["O", 0.9942, 0.7475, 0.8837], ["Ga", 0.996, 0.8323, 0.6409], ["O", 0.1665, 0.3306, 0.6182], ["O", 0.8016, 0.1383, 0.9636], ["O", 0.5545, 0.0303, 0.762], ["Ba", 0.5465, 0.7457, 0.8653], ["Ga", 0.0924, 0.1096, 0.8395], ["O", 0.7157, 0.5718, 0.6699], ["Ga", 0.4433, 0.159, 0.7002], ["Ga", 0.3708, 0.3873, 0.8292], ["O", 0.9892, 0.4877, 0.9649], ["O", 0.1815, 0.517, 0.6616], ["O", 0.1514, 0.1667, 0.9119], ["O", 0.4988, 0.5089, 0.6188]]}, "definitions": "The barrier for holes is the channel's valence edge less the insulator's, and that for electrons is the insulator's conduction edge less the channel's. By our own rule, the glass's valence edge passes over one filled level for every 20 anions, which in oxides usually puts it 0.2 to 0.7 eV under the highest, and with nitrogen can put it further. Its conduction edge passes over up to as many empty levels that are spread over fewer than ten atoms.", "run_times": ["r²SCAN and HSE06 on the channel's crystal (8 atoms): 8 s on 16 vCPUs (Intel Xeon).", "melt, quench and vibrations of the glass with PET-MAD, 6 runs (120 atoms): 2,354 to 5,674 s each on 4 vCPUs (AMD EPYC).", "r²SCAN relaxation of the glass in the DFT code, 6 runs (120 atoms): 189 to 920 s each on 16 vCPUs (AMD EPYC, Intel Xeon).", "levels of the glass in the DFT code, once with HSE06 and twice with dielectric-dependent PBE0, 6 runs (120 atoms): 683 to 1,660 s each on 16 vCPUs (Intel Xeon).", "melt and quench of the insulator on the channel with PET-MAD, 10 runs (295 atoms): 1,328 to 2,209 s each on 16 vCPUs (AMD EPYC).", "r²SCAN relaxation of the stack in the DFT code, 10 runs (391 atoms): 235 to 447 s each on 16 vCPUs (Intel Xeon)."]}